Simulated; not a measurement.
{"film": "amorphous Ga–Zn oxide (Ga:Zn = 2:1)", "defect": "two H in an oxygen vacancy", "method": "Plane-wave PAW DFT in VASP 6.6.1, with the potentials In_d, Ga_d_GW, Zn, O and H, at 450 eV, in a periodic amorphous cell of about 72 metal atoms, made self-consistent at the one k-point (¼, ¼, ¼). Each run begins with a rough one in PBEsol, which in a charged cell gives a BRMIX warning, as it starts from neutral atoms. Every run is a single point at a structure that r²SCAN relaxed in our DFT code, in a cell that a learned potential had quenched. A defect's structure is a minimum from a search about one site. It needn't be the lowest there, nor its charge the stable one. The cell has one defect for about 100 O, and a uniform background cancels any charge. Its O are matched to the perfect film's by the least movement, which also names any vacant site, and a distance from the defect is from the nearest of that site and its H. r²SCAN and LAK are meta-GGAs, and HSE06 is a screened hybrid. A hyperfine coupling, as ESR or ENDOR sees it, is between the cell's one unpaired electron and a nucleus, with the atoms at rest, scalar relativity and no spin–orbit coupling. It has an isotropic (Fermi contact) part and a dipolar one, and its principal values include both. The core's polarisation is included for O, and left out for the metals. The nuclear g-factors are 5.586 for ¹H, −0.758 for ¹⁷O, 1.231 for ¹¹⁵In, 1.344 for ⁶⁹Ga and 0.350 for ⁶⁷Zn, from PySCF's table. An atom's spin is that within its own sphere, so the atoms' spins add up to less than one, and H's small sphere holds only about 37% of a neutral H atom's. The spread is the share of the atoms over which the spin lies, by the participation ratio of their spins' sizes. The pattern's standard deviation is that in field of all the ESR lines together, resolved splittings included, from the couplings of all the cell's In, Ga and H, taken as those isotopes, over all directions, at a g of 2 and in a much greater field. It isn't one line's width, and where one nucleus gives most of it, ESR may see separate lines. In, Ga and Zn count as bonded to O within 2.65, 2.35 and 2.5 Å, and to H within 2.45, 2.2 and 2.25, and H to O within 1.3.", "film's_making": "The film is modelled by 8 cubic, periodic and stoichiometric cells of 168 atoms, with no surface and no hydrogen of their own. A learned potential cooled each from a melt, at 10 K/ps from 1,900 to 700 K, at no pressure. r²SCAN relaxed the cells to zero pressure, though a cube keeps a shear stress of about 1 GPa, and aged them: it put a vacancy (neutral, and +2) or a proton at each O, or a hydride beside each metal atom, relaxed, undid that and relaxed again, and kept any form that was over 0.04 eV lower with no O–O or metal–metal bond. A wider search can still find lower ones. A sputtered or ALD film isn't made so, and its structure may differ.", "known_errors": "Such a form is almost never the stable one, and many sites have none. Of about 2,100, 99% lay over the mean of the two neighbouring charges in HSE06, and a neutral H atom by 1.7 to 3.2 eV. In eight small radicals in r²SCAN, each element's largest principal values were on average within 3% of those of PySCF with all electrons. In another, whose spin lies in a p orbital of O, r²SCAN's isotropic part there was 50% too large, and HSE06's 4%. At a Zn with spin in its d shell, the core's term that is left out can exceed the isotropic coupling. In six defects' cells in r²SCAN, four k-points moved the largest isotropic coupling by at most 3%, though in three the gap closed, so a larger cell, which wasn't tried, might not hold the electron so. LAK's and HSE06's values are at r²SCAN's structure, and would differ at their own. No second code has repeated a film.", "lab_check": "Against the largest principal values at ten nuclei, of interstitial Zn in ZnSe, H in CaF₂, muonium in MgO and the radicals ZnH, GaO and InO, HSE06's median miss was 5%, with eight within 30%, which passes our bars of 15% and three quarters. r²SCAN's was 5%, and LAK's 6%. But the only Ga and In among them, in GaO and InO, were 46 and 68% too small in HSE06, 30 and 44% in r²SCAN, and 10 and 12% in LAK. We found no measured coupling of a vacancy, or in a film.", "series": "Hyperfine couplings: pairs of H in oxygen vacancies in amorphous Ga–Zn oxide (Ga:Zn = 2:1)", "cell": {"name": "cell 7, site 112", "atoms_with_no_defect": "Ga48 Zn24 O96", "side_Å": 12.9, "film's_density_g/cm³": 5.08}, "charge": "+1", "hydrogen_is": "two H on metals", "metals_about_the_vacant_site_in_the_perfect_film": "Ga2Zn", "about_this_form": ["This form is a minimum in r²SCAN, but not in HSE06. Relaxing it in HSE06 in our DFT code led to another structure, with a move of 0.5 Å and a formation energy about 0.1 eV lower. All values here, HSE06's included, are at r²SCAN's structure."], "electrons": "one fewer than O²⁻, OH⁻, H⁻ and H₂ need, as with a neutral H atom or a hole on O", "energy_over_the_mean_of_the_two_neighbouring_charges'_forms_in_HSE06_in_dft,_which_is_positive_if_this_form_is_never_the_stable_one_eV": 2.48, "spin's_spread": {"r²SCAN": 0.05, "LAK": 0.051, "HSE06": 0.042}, "atom_with_the_most_spin_in_its_sphere": {"r²SCAN": "H 168", "LAK": "H 168", "HSE06": "H 168"}, "nuclei,_which_are_any_H_and_the_atoms_with_the_most_spin_or_contact_density": [{"nucleus": "¹H of atom 168", "neighbours_(and_how_many_O_each_metal_has)": "Zn at 1.75 Å (3 O), Ga at 1.88 Å (4 O); nearest O at 2.55 and 2.59 Å; H at 1.77 Å", "spin_in_s,_p_and_d": {"r²SCAN": "0.177 0.000 0.000", "LAK": "0.178 0.000 0.000", "HSE06": "0.195 0.000 0.000"}, "isotropic_coupling_MHz": {"r²SCAN": 690, "LAK": 687, "HSE06": 744}, "principal_values_MHz": {"r²SCAN": [685, 689, 695], "LAK": [682, 686, 693], "HSE06": [739, 743, 750]}}, {"nucleus": "¹H of atom 167", "neighbours_(and_how_many_O_each_metal_has)": "Ga at 1.73 Å (3 O), Zn at 1.83 Å (3 O), Ga at 2.13 Å (4 O); nearest O at 2.46 and 2.62 Å; H at 1.77 Å", "spin_in_s,_p_and_d": {"r²SCAN": "0.118 0.002 0.000", "LAK": "0.118 0.002 0.000", "HSE06": "0.127 0.002 0.000"}, "isotropic_coupling_MHz": {"r²SCAN": 464, "LAK": 460, "HSE06": 488}, "principal_values_MHz": {"r²SCAN": [460, 460, 473], "LAK": [456, 456, 469], "HSE06": [482, 483, 498]}}, {"nucleus": "¹⁷O of atom 166", "neighbours_(and_how_many_O_each_metal_has)": "Ga at 1.77 Å (3 O), Zn at 1.96 Å (5 O), Zn at 1.99 Å (4 O)", "from_the_defect_Å": 2.62, "in_the_perfect_film": "Ga at 1.79 Å (4 O), Zn at 1.89 Å (4 O), Zn at 1.98 Å (4 O)", "moved_from_there_Å": 0.34, "spin_in_s,_p_and_d": {"r²SCAN": "0.002 0.088 0.000", "LAK": "0.002 0.093 0.000", "HSE06": "0.002 0.075 0.000"}, "isotropic_coupling_MHz": {"r²SCAN": -15.2, "HSE06": -11.4}, "principal_values_MHz": {"r²SCAN": [1.8, 2.1, -49.5], "LAK": [-2.4, -2.7, -53.2], "HSE06": [3.3, 3.4, -40.8]}}, {"nucleus": "⁶⁷Zn of atom 51", "neighbours": "O at 1.89, 1.94 and 1.97 Å; H at 1.75 and 1.83 Å; nearest metal Ga at 2.73 Å", "from_the_defect_Å": 1.75, "in_the_perfect_film": "O at 1.90, 1.91, 1.96 and 1.97 Å; nearest metal Ga at 2.72 Å", "moved_from_there_Å": 0.14, "spin_in_s,_p_and_d": {"r²SCAN": "-0.010 -0.008 0.065", "LAK": "-0.010 -0.010 0.070", "HSE06": "-0.010 -0.006 0.058"}, "isotropic_coupling_MHz": {"r²SCAN": -42.7, "LAK": -42.5, "HSE06": -43.2}, "principal_values_MHz": {"r²SCAN": [-28.1, -46.1, -53.8], "LAK": [-27.1, -46.3, -54.1], "HSE06": [-29.6, -46.1, -53.7]}}, {"nucleus": "¹⁷O of atom 86", "neighbours_(and_how_many_O_each_metal_has)": "Ga at 1.83 Å (5 O), Ga at 1.83 Å (3 O), Zn at 1.97 Å (3 O)", "from_the_defect_Å": 2.46, "in_the_perfect_film": "Ga at 1.79 Å (4 O), Ga at 1.86 Å (4 O), Zn at 1.97 Å (4 O)", "moved_from_there_Å": 0.22, "spin_in_s,_p_and_d": {"r²SCAN": "0.003 0.043 0.000", "LAK": "0.003 0.044 0.000", "HSE06": "0.004 0.042 0.000"}, "isotropic_coupling_MHz": {"r²SCAN": -29.0, "LAK": -29.2, "HSE06": -28.8}, "principal_values_MHz": {"r²SCAN": [-19.8, -20.4, -46.8], "LAK": [-20.4, -20.8, -46.4], "HSE06": [-19.7, -20.2, -46.4]}}, {"nucleus": "⁶⁹Ga of atom 13", "neighbours": "O at 1.77, 1.83 and 1.83 Å; H at 1.73 Å; nearest metal Zn at 2.73 Å", "from_the_defect_Å": 1.73, "in_the_perfect_film": "O at 1.79, 1.86, 1.86 and 1.88 Å; nearest metal Zn at 2.72 Å", "moved_from_there_Å": 0.41, "spin_in_s,_p_and_d": {"r²SCAN": "-0.001 0.023 0.021", "LAK": "-0.002 0.021 0.021", "HSE06": "-0.001 0.028 0.022"}, "isotropic_coupling_MHz": {"r²SCAN": -44.9, "LAK": -69.9, "HSE06": -39.3}, "principal_values_MHz": {"r²SCAN": [2.6, -66.0, -71.3], "LAK": [-22.8, -91.1, -95.7], "HSE06": [14.1, -63.9, -68.0]}}, {"nucleus": "⁶⁹Ga of atom 41", "neighbours": "O at 1.85, 1.88, 1.89 and 1.96 Å; H at 1.88 and 2.13 Å; nearest metal Ga at 2.98 Å", "from_the_defect_Å": 1.88, "in_the_perfect_film": "O at 1.84, 1.88, 1.91, 1.97 and 2.02 Å; nearest metal Ga at 2.94 Å", "moved_from_there_Å": 0.08, "spin_in_s,_p_and_d": {"r²SCAN": "-0.003 0.002 0.012", "LAK": "-0.002 0.002 0.012", "HSE06": "-0.003 0.002 0.013"}, "isotropic_coupling_MHz": {"r²SCAN": -50.6, "LAK": -47.3, "HSE06": -62.2}, "principal_values_MHz": {"r²SCAN": [-34.9, -58.2, -58.7], "LAK": [-31.1, -55.2, -55.4], "HSE06": [-45.2, -70.3, -71.0]}}, {"nucleus": "⁶⁷Zn of atom 55", "neighbours": "O at 1.93, 1.95, 1.99 and 2.01 Å; nearest metal Zn at 2.86 Å", "from_the_defect_Å": 4.47, "in_the_perfect_film": "O at 1.92, 1.95, 1.98 and 2.06 Å; nearest metal Zn at 2.82 Å", "moved_from_there_Å": 0.06, "spin_in_s,_p_and_d": {"r²SCAN": "-0.001 0.002 0.012", "LAK": "-0.001 0.002 0.012", "HSE06": "-0.001 0.002 0.005"}, "isotropic_coupling_MHz": {"r²SCAN": -5.6, "LAK": -5.3, "HSE06": -3.6}, "principal_values_MHz": {"r²SCAN": [-2.2, -6.2, -8.5], "LAK": [-1.7, -6.0, -8.3], "HSE06": [-1.5, -4.1, -5.0]}}], "ESR_pattern's_standard_deviation_mT": {"whole": {"r²SCAN": 15.2, "LAK": 15.2, "HSE06": 16.3}, "without_the_nucleus_that_adds_most": {"r²SCAN": 8.9, "LAK": 9.0, "HSE06": 9.4}}, "run_times": ["r²SCAN single point with spin, and hyperfine couplings, in VASP (169 atoms): 1,532 s on 16 vCPUs (AMD EPYC).", "LAK single point with spin, and hyperfine couplings, in VASP (169 atoms): 2,511 s on 16 vCPUs (AMD EPYC).", "HSE06 single point with spin, and hyperfine couplings, in VASP (169 atoms): 4,051 s on 32 vCPUs (AMD EPYC)."]}